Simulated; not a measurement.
{"formula": "KAsF6", "space_group": "R-3m", "property": "Bader charges", "method": {"name": "r²SCAN, with Bader's analysis of the density", "program": "our DFT code", "known_error": "In our tests on over 100 crystals, our DFT code's and VASP's mean charges of an element differed by 0.01 e in the median, and by about 0.3 e at most, in perchlorates, where our DFT code's match a calculation with all the electrons."}, "notes": ["A Bader charge is not an oxidation state: in a salt it's usually smaller, and in an alloy it also counts how the atoms share the space.", "Our own script averages the atoms' charges, and gives any maximum of the density on a bond between two like atoms of a non-metal or metalloid to those atoms.", "The remaining notes are on the crystal's structure and ground state.", "A measured crystal that otherwise matches it is reported with a distortion to a lower symmetry, which the calculated one lacks.", "The gap of a halide in r²SCAN is typically 25 to 35% too narrow, by our tests."], "values": {"mean_charges_e": {"K": 0.93, "As": 3.27, "F": -0.7}, "mean_basin_volumes_Å3": {"K": 19.2, "As": 5.0, "F": 14.7}}, "structure": {"cell": {"a": 7.376, "c": 7.153}, "sites": [["K", "3a", 0, 0, 0], ["As", "3b", 0, 0, 0.5], ["F", "18h", 0.1104, 0.8896, 0.6424]], "relaxed_in": "r²SCAN", "starting_structure": "a calculated one from the Materials Project"}, "ground_state": {"method": "r²SCAN", "program": "our DFT code", "energy_above_hull_meV_per_atom": 0, "magnetic_order": "none"}, "run_times": {"this_property": ["Our DFT code, r²SCAN single point with Bader charges (8 atoms, 325 k-points): 8 s on 4 vCPUs (AMD EPYC)."]}}